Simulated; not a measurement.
{"formula": "Zr3Ni6As5", "space_group": "Pmmn", "property": "orbital make-up of the electronic states", "method": {"name": "r²SCAN, with Löwdin's projections of the states", "program": "our DFT code", "known_error": "In our tests on 61 crystals, our DFT code and VASP agreed within 0.05 eV on a centre and 1 point on a share nine times in ten, but another choice of orbitals often changes a share by 10 to 60% of itself, and typically moves a centre by 0.1 eV, or by 0.3 for an early metal's d and 0.7 for a metal's p."}, "notes": ["Our DFT code projects the states on free atoms' orbitals, made orthogonal by Löwdin's method, and our own script averages over energy, so counts and shares are approximate.", "A shell's centre is the mean energy of the middle 80% of its filled states, over all its element's atoms, and its marks are the means around their 10% and 90% points. Its count includes its share of the bonds, so a formally empty shell has one too.", "Energies are from the Fermi level, and states are counted down to −12 eV, or −17 for Zr 4d, As 4s and As 4p. A shell may have gaps between its marks, so its centre is a mean and needn't be a level. Weight in a distant band can pull a mark far out, and the centre too.", "Densities of states are of both spins, and are converged to about 5%, except beside narrow peaks and in dips. Those at the Fermi level are averaged over about 0.1 eV, so beside a steep edge they take in its tail.", "The rest of the states lies in shells that aren't named, such as most elements' outer s, or in no orbital, as between the atoms. Most metals' empty p shells aren't projected on, so their neighbours' counts and shares take in part of that weight."], "structure": {"origin_choice": 2, "cell": {"a": 3.742, "b": 11.521, "c": 9.43}, "sites": [["Zr", "2a", 0.25, 0.25, 0.2431], ["Zr", "4e", 0.25, 0.5909, 0.2536], ["Ni", "2b", 0.25, 0.75, 0.0235], ["Ni", "2b", 0.25, 0.75, 0.5103], ["Ni", "4e", 0.25, 0.083, 0.4993], ["Ni", "4e", 0.25, 0.57, 0.8886], ["As", "2a", 0.25, 0.25, 0.6466], ["As", "4e", 0.25, 0.1223, 0.9737], ["As", "4e", 0.25, 0.5823, 0.6488]], "relaxed_in": "r²SCAN", "starting_structure": "a calculated one from the Alexandria database"}, "values": {"filled_shells": {"Zr 4d": {"electrons_per_atom": 3.2, "centre_eV": -2.9, "lower_mark_eV": -7.9, "upper_mark_eV": -0.5}, "Ni 3d": {"electrons_per_atom": 8.9, "centre_eV": -2.3, "lower_mark_eV": -4.3, "upper_mark_eV": -0.9}, "As 4s": {"electrons_per_atom": 1.6, "centre_eV": -12.58, "lower_mark_eV": -13.6, "upper_mark_eV": -8.7}, "As 4p": {"electrons_per_atom": 3.8, "centre_eV": -4.9, "lower_mark_eV": -6.9, "upper_mark_eV": -1.7}}, "states_at_the_fermi_level_per_eV_per_atom": 0.49, "mean_states_per_eV_per_atom_in_ranges_from_the_fermi_level": {"−1.5 to 0 eV": 0.8, "−0.3 to 0 eV": 0.52, "0 to 0.3 eV": 0.47, "0 to 1.5 eV": 0.39}, "shares_at_the_fermi_level_percent": {"Ni 3d": 44, "Zr 4d": 34, "As 4p": 15, "As 4s": 1, "the rest": 6}, "states_at_the_fermi_level_per_eV_per_atom_of_its_element": {"Zr 4d": 0.77, "Ni 3d": 0.5, "As 4s": 0.017, "As 4p": 0.2}}, "ground_state": {"method": "r²SCAN", "program": "our DFT code", "energy_above_hull_meV_per_atom": 23, "magnetic_order": "none"}, "notes_on_the_results": {"notes": ["Within 1.5 eV of the Fermi level the density of states, per eV and atom and averaged over about 0.1 eV, is highest (1.36) at the lower end of that range. Within 1.5 eV of the Fermi level it is lowest (0.29) at +0.80 eV."]}, "run_times": {"this_property": ["Our DFT code, r²SCAN single point with density of states (28 atoms, 120 k-points, 756-point k-mesh for the density of states): 1.7 min on 16 vCPUs (AMD EPYC)."]}}